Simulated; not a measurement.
{"material": "Hf0.5Zr0.5O2 with La on 6.25% of the cation sites and compensating vacancies on 1.56% of the O sites, as a (001) film at +1% biaxial strain", "series": ["Hf0.5Zr0.5O2 with 2 X on cation sites and 1 anion vacancy, in a cell of 32 formula units, as a (001) film at +1% strain: the element X changes", "Hf0.5Zr0.5O2 with 2 La on cation sites and 1 anion vacancy, in a cell of 32 formula units, as a (001) film: the strain changes", "Fluorite oxides with 2 La on cation sites and 1 anion vacancy, in a cell of 32 formula units, as a (001) film at +1% strain: the host changes"], "method": "Plane-wave PAW DFT in our DFT code, with static nuclei, in a neutral periodic cell of 32 formula units, Hf15Zr15La2O63. Structures were searched with the learned potential PET-MAD, which also proposed the steps, and relaxed on r²SCAN+rVV10's forces at the k-point (¼, ¼, ¼). Values in r²SCAN, PBEsol and LDA are each relaxed again in that functional, on its own lattice, and HSE06's are single points on the r²SCAN+rVV10 structures. Energies, gaps and charges are taken on four k-points that include Γ, after a search for lower electronic states, which also tries spin in the main method, and in the others if the gap is narrow. A gap is between the last filled and the first empty level there, a defect's included. The smooth cutoff is centred at 570 eV, or 510 eV in HSE06. The film is a bulk cell with no surfaces, whose plane is held at this strain from the same composition's stress-free polar phase (positive is tensile). It can stretch and shear out of that plane. The polar phase's long axis is a, its polar and spacer layers alternate along b, and its polar axis is c. Space groups are those of the pure oxides. Each phase was tested for a plateau by relaxing its atoms further, towards 0.001 eV/Å, and then its cell if they moved, and any fall of over 0.5 meV per formula unit was kept. The cations are in one fixed quasi-random arrangement. Coordinations are Hoppe's effective ones, with their weighted bond lengths. PET-MAD tried each compensating vacancy or guest anion on each site in turn, separately in each stress-free phase. The search for the tetragonal phase leans against forms in which Hf and Zr lose their eighth bond, and of two searches for a sevenfold phase, one that keeps it whole is preferred to one that half collapses. Each rival phase is clamped to the same plane, in the lowest of the orientations that fit it best. The polar phase has the film's named orientation, and is listed again in its own lowest one, which is the fair match for its rivals. Lattices are in the first one's axes. The orientations that are tried follow the pure phase's shape and symmetry, so with dopants or vacancies an untried one can lie lower. The other methods keep the main one's orientations, which needn't be their lowest, as the functionals differ in how far they favour a denser one. A phase that wasn't found may last in an orientation that fits less well. Two cells' levels are lined up by the mean electrostatic potential at their O atoms. There is no vibrational, surface or interface energy.", "known_errors": ["The checks against measurements give mean differences, for r²SCAN+rVV10 unless another method is named. Our marks were set beforehand. A value's is in brackets, and changes between compositions or stresses have to be within 50% of their size, with 80% going the right way.", "The polar phase's lattice constants, against measured ones of HfO2 with Ce, Y or Zr and of ZrO2: 0.6% off on 16 values (mark 1%). This met our marks.", "The HSE06 gap, against a film of Hf0.5Zr0.5O2: 6% too high on 1 value (mark 10%). This met our marks.", "The tetragonal phase's energy over the monoclinic's at 0 K, against the heats of that change in hot HfO2 and ZrO2: 28% too high on 2 values (mark 30%); the change is 98% off. This missed our marks.", "Whether the dopants with which one lab found a high remanent polarisation (Y, La, Sr, Ba, Nd, Sm and Er) favour polar over monoclinic HfO2, at 6.25%, more than those with a low one (Al, Ga, In, Mg, Co and Ni): 42 of 42 pairs go the right way. This met our marks. The order within either group wasn't tested.", "Which way HfO2's phases move with more Y, Sr, Ba, Mg or Ce, against experiment: 5 of 6 go the right way. This met our marks. The wrong one is Mg's.", "Other dopants weren't checked, nor the effects of vacancies or strain.", "VASP's r²SCAN+rVV10 differs by 6% on 23 energies (of 36 meV per formula unit on average).", "In undoped crystals, on 33 energies (of 47 meV per formula unit on average), the differences from the RPA are 6% for r²SCAN+rVV10, 33% for r²SCAN, 13% for PBEsol, 35% for LDA and 50% for HSE06.", "A doped cell's stress-free phases are searched twice, the second time harder. So a lower form may remain.", "Another quasi-random arrangement of the dopants changed 84 energies between phases by 24% on average, and 28 meV per formula unit at most."], "energy_over_the_polar_phase_meV_per_formula_unit": {"monoclinic (P2₁/c)": {"r²SCAN+rVV10": -12.0, "r²SCAN": -22.9, "PBEsol": -27.9, "LDA": -18.4, "HSE06": -30.6, "methods_agree_on_the_sign": "yes"}, "antipolar orthorhombic (Pbca)": {"r²SCAN+rVV10": -13.3, "r²SCAN": -8.0, "PBEsol": -10.5, "LDA": -13.8, "HSE06": -3.9, "methods_agree_on_the_sign": "yes"}, "best-oriented polar": {"r²SCAN+rVV10": -5.5, "r²SCAN": -5.2, "PBEsol": -5.1, "LDA": -5.2, "HSE06": -4.1, "methods_agree_on_the_sign": "yes"}}, "lowest_of_these": {"r²SCAN+rVV10": "antipolar or monoclinic (within 2 meV)", "r²SCAN": "monoclinic", "PBEsol": "monoclinic", "LDA": "monoclinic", "HSE06": "monoclinic"}, "changes": {"from": "Hf0.5Zr0.5O2 with La on 6.25% of the cation sites and compensating vacancies on 1.56% of the O sites, as a (001) film at 0% biaxial strain", "the monoclinic (P2₁/c) phase's energy over that of the polar phase in the film's named orientation, in meV per formula unit": {"r²SCAN+rVV10": -3.7, "r²SCAN": -2.6, "PBEsol": -4.5, "LDA": -5.8, "HSE06": -3.5, "methods_agree_on_the_sign": "yes"}, "the antipolar orthorhombic (Pbca) phase's energy over that of the polar phase in the film's named orientation, in meV per formula unit": {"r²SCAN+rVV10": -4.7, "r²SCAN": -3.3, "PBEsol": -4.3, "LDA": -5.4, "HSE06": -0.9, "methods_agree_on_the_sign": "too close to tell"}, "the best-oriented polar phase's energy over that of the polar phase in the film's named orientation, in meV per formula unit": {"r²SCAN+rVV10": -5.5, "r²SCAN": -5.2, "PBEsol": -5.1, "LDA": -5.2, "HSE06": -4.1, "methods_agree_on_the_sign": "yes"}, "the polar phase's gap, in eV": {"r²SCAN+rVV10": -0.04, "r²SCAN": -0.03, "PBEsol": -0.02, "LDA": -0.04, "HSE06": -0.04, "methods_agree_on_the_sign": "too close to tell"}, "the polar phase's last filled and first empty levels, in eV": {"HSE06": [-0.02, -0.06]}}, "phases": {"polar orthorhombic (Pca2₁)": {"search": "PET-MAD relaxed 17 starts, of which 17 kept this phase, and r²SCAN+rVV10 refined 1.", "r²SCAN+rVV10": {"a_b_c_A": [5.334, 5.117, 5.078], "angles_deg": [89.7, 90.0, 90.0], "volume_per_cation_site_A3": 34.64, "by_element": {"La": {"coordination": 6.6, "bond_A": 2.401, "bader_charge_e": 2.14}, "Hf": {"coordination": 6.6, "bond_A": 2.139, "bader_charge_e": 2.73}, "Zr": {"coordination": 6.5, "bond_A": 2.146, "bader_charge_e": 2.68}, "O": {"coordination": 3.3, "bond_A": 2.148, "bader_charge_e": -1.36}}, "mean_anion_shifts_from_fluorite_A": {"tetragonal_along_a": 0.361, "polar_along_c": 0.266, "antipolar_along_c": 0.267}, "mean_stress_in_the_plane_GPa": 4.1, "rms_shift_from_the_pure_phase_A": 0.13}, "r²SCAN": {"a_b_c_A": [5.351, 5.128, 5.095], "angles_deg": [89.7, 90.0, 90.0]}, "PBEsol": {"a_b_c_A": [5.324, 5.111, 5.07], "angles_deg": [89.7, 90.0, 90.0]}, "LDA": {"a_b_c_A": [5.277, 5.072, 5.024], "angles_deg": [89.7, 90.0, 90.0]}, "gap_eV": {"r²SCAN+rVV10": 3.9, "r²SCAN": 3.95, "PBEsol": 3.45, "LDA": 3.41, "HSE06": 4.96}, "lowest_sites_found": [{"what": "anion vacancy", "bonded_sites": ["Hf", "La", "Zr"], "nearest_dopant_A": 2.1}]}, "monoclinic (P2₁/c)": {"search": "PET-MAD relaxed 21 starts, of which 21 kept this phase, and r²SCAN+rVV10 refined 4.", "r²SCAN+rVV10": {"a_b_c_A": [5.334, 5.117, 5.238], "angles_deg": [98.5, 90.1, 90.0], "volume_per_cation_site_A3": 35.35, "by_element": {"La": {"coordination": 6.2, "bond_A": 2.37, "bader_charge_e": 2.14}, "Hf": {"coordination": 6.7, "bond_A": 2.136, "bader_charge_e": 2.72}, "Zr": {"coordination": 6.6, "bond_A": 2.148, "bader_charge_e": 2.68}, "O": {"coordination": 3.4, "bond_A": 2.147, "bader_charge_e": -1.35}}, "mean_stress_in_the_plane_GPa": 3.1}, "r²SCAN": {"a_b_c_A": [5.351, 5.128, 5.274], "angles_deg": [98.7, 90.1, 90.0]}, "PBEsol": {"a_b_c_A": [5.324, 5.111, 5.252], "angles_deg": [98.9, 90.1, 90.0]}, "LDA": {"a_b_c_A": [5.277, 5.072, 5.196], "angles_deg": [98.8, 90.1, 90.0]}, "gap_eV": {"r²SCAN+rVV10": 4.0, "r²SCAN": 4.04, "PBEsol": 3.52, "LDA": 3.48, "HSE06": 5.05}, "last_filled_and_first_empty_levels'_shifts_from_the_polar_phase_eV": {"HSE06": [-0.04, 0.05]}, "lowest_sites_found": [{"what": "anion vacancy", "bonded_sites": ["Hf", "La", "Zr"], "nearest_dopant_A": 2.1}]}, "antipolar orthorhombic (Pbca)": {"search": "PET-MAD relaxed 18 starts, of which 18 kept this phase, and r²SCAN+rVV10 refined 2.", "r²SCAN+rVV10": {"a_b_c_A": [5.334, 5.117, 5.009], "angles_deg": [90.4, 90.2, 90.0], "volume_per_cation_site_A3": 34.17, "by_element": {"La": {"coordination": 6.5, "bond_A": 2.394, "bader_charge_e": 2.14}, "Hf": {"coordination": 6.8, "bond_A": 2.139, "bader_charge_e": 2.73}, "Zr": {"coordination": 6.6, "bond_A": 2.151, "bader_charge_e": 2.68}, "O": {"coordination": 3.4, "bond_A": 2.149, "bader_charge_e": -1.36}}, "mean_stress_in_the_plane_GPa": 2.7}, "r²SCAN": {"a_b_c_A": [5.351, 5.128, 5.023], "angles_deg": [90.3, 90.2, 90.0]}, "PBEsol": {"a_b_c_A": [5.324, 5.111, 5.004], "angles_deg": [90.3, 90.2, 90.0]}, "LDA": {"a_b_c_A": [5.277, 5.072, 4.964], "angles_deg": [90.4, 90.2, 90.0]}, "gap_eV": {"r²SCAN+rVV10": 4.11, "r²SCAN": 4.17, "PBEsol": 3.64, "LDA": 3.59, "HSE06": 5.17}, "last_filled_and_first_empty_levels'_shifts_from_the_polar_phase_eV": {"HSE06": [-0.04, 0.17]}, "lowest_sites_found": [{"what": "anion vacancy", "bonded_sites": ["Hf", "La", "Zr"], "nearest_dopant_A": 2.0}]}, "tetragonal (P4₂/nmc)": {"search": "PET-MAD relaxed 25 starts, of which 24 kept this phase, and r²SCAN+rVV10 refined 4.", "not_found": "In r²SCAN+rVV10 it relaxed to a structure nearer to the polar phase. It ended 0.14 Å rms from the pure polar phase, with 0 atoms over 0.7 Å from its sites, and 11% of the way to the tetragonal phase. That end lies at -5.7 meV per formula unit from the polar phase."}, "best-oriented polar": {"search": "PET-MAD relaxed 18 starts, of which 18 kept this phase, and r²SCAN+rVV10 refined 2.", "r²SCAN+rVV10": {"a_b_c_A": [5.334, 5.117, 5.045], "angles_deg": [89.7, 90.1, 90.0], "volume_per_cation_site_A3": 34.42, "by_element": {"La": {"coordination": 6.5, "bond_A": 2.397, "bader_charge_e": 2.14}, "Hf": {"coordination": 6.7, "bond_A": 2.135, "bader_charge_e": 2.73}, "Zr": {"coordination": 6.5, "bond_A": 2.143, "bader_charge_e": 2.68}, "O": {"coordination": 3.3, "bond_A": 2.144, "bader_charge_e": -1.36}}, "mean_stress_in_the_plane_GPa": 2.1}, "r²SCAN": {"a_b_c_A": [5.351, 5.128, 5.059], "angles_deg": [89.7, 90.1, 90.0]}, "PBEsol": {"a_b_c_A": [5.324, 5.111, 5.038], "angles_deg": [89.7, 90.1, 90.0]}, "LDA": {"a_b_c_A": [5.277, 5.072, 4.996], "angles_deg": [89.7, 90.1, 90.0]}, "gap_eV": {"r²SCAN+rVV10": 3.95, "r²SCAN": 3.99, "PBEsol": 3.49, "LDA": 3.46, "HSE06": 5.02}, "last_filled_and_first_empty_levels'_shifts_from_the_polar_phase_eV": {"HSE06": [-0.01, 0.05]}}, "non-polar orthorhombic (Pbcn)": {"not_found": "It wasn't found without stress, so it wasn't tried as a film."}}, "r²SCAN+rVV10_structure_of_the_polar_phase": {"cell_A": [[10.668, 0.0, 0.0], [0.0, 10.233, 0.0], [0.005, 0.048, 10.155]], "fractional_positions": {"La": "0.0059 0.0003 0.0048; 0.2463 0.4950 0.2484", "Hf": "0.0151 0.0095 0.5000; 0.9795 0.2442 0.7515; 0.0167 0.5092 0.5036; 0.9876 0.7402 0.2523; 0.2639 0.2395 0.5061; 0.2663 0.7440 0.5005; 0.5012 0.2364 0.2592; 0.4849 0.2429 0.7518; 0.5139 0.5106 0.9946; 0.5136 0.5121 0.4961; 0.4864 0.7478 0.2488; 0.7328 0.0088 0.7512; 0.7612 0.2469 0.0009; 0.7660 0.2426 0.5034; 0.7653 0.7375 0.9955", "Zr": "0.9800 0.2479 0.2557; 0.0106 0.5108 0.9993; 0.9830 0.7383 0.7454; 0.2359 0.0131 0.2571; 0.2340 0.0045 0.7431; 0.2601 0.2328 0.9804; 0.2344 0.5085 0.7510; 0.2671 0.7436 0.9983; 0.5150 0.0082 0.0017; 0.5165 0.0066 0.5026; 0.4848 0.7420 0.7484; 0.7403 0.0086 0.2495; 0.7343 0.5146 0.2521; 0.7312 0.5075 0.7464; 0.7663 0.7456 0.4999", "O": "0.1478 0.1603 0.1331; 0.1131 0.1472 0.3780; 0.1330 0.1421 0.6226; 0.1220 0.1538 0.8647; 0.0512 0.4120 0.1800; 0.1718 0.4016 0.4490; 0.0622 0.4126 0.6892; 0.1884 0.4147 0.9496; 0.1277 0.6601 0.1199; 0.1141 0.6457 0.3796; 0.1378 0.6418 0.6235; 0.1133 0.6375 0.8704; 0.0753 0.9118 0.2099; 0.1889 0.9172 0.4426; 0.0644 0.9085 0.6788; 0.1928 0.9031 0.9158; 0.3889 0.1421 0.1245; 0.3698 0.1147 0.3755; 0.3879 0.1112 0.6241; 0.3667 0.1010 0.8713; 0.4153 0.3554 0.4078; 0.3134 0.3370 0.6827; 0.4266 0.3458 0.9238; 0.3951 0.6234 0.1171; 0.3733 0.6225 0.3786; 0.3836 0.6048 0.6243; 0.3652 0.6084 0.8729; 0.3255 0.8576 0.1707; 0.4321 0.8499 0.4237; 0.3209 0.8407 0.6736; 0.4393 0.8425 0.9246; 0.6369 0.1447 0.1288; 0.6198 0.1431 0.3814; 0.6372 0.1445 0.6294; 0.6088 0.1439 0.8788; 0.5383 0.4091 0.1726; 0.6714 0.4039 0.4232; 0.5621 0.4062 0.6710; 0.6747 0.4076 0.9248; 0.6368 0.6416 0.1243; 0.6143 0.6459 0.3738; 0.6326 0.6413 0.6217; 0.6154 0.6446 0.8732; 0.5716 0.9128 0.1797; 0.6832 0.9088 0.4264; 0.5681 0.9092 0.6777; 0.6847 0.9116 0.9296; 0.8755 0.1253 0.1356; 0.8643 0.1084 0.3814; 0.8864 0.1084 0.6259; 0.8511 0.1203 0.8690; 0.8031 0.3511 0.1761; 0.9239 0.3476 0.4306; 0.8151 0.3430 0.6765; 0.9317 0.3398 0.9311; 0.8827 0.6130 0.1237; 0.8646 0.6097 0.3732; 0.8834 0.6069 0.6225; 0.8592 0.5952 0.8732; 0.8277 0.8512 0.1665; 0.9327 0.8425 0.4301; 0.8141 0.8436 0.6760; 0.9246 0.8192 0.9162"}}, "run_times": ["one phase's search with PET-MAD, and its r²SCAN+rVV10 relaxations in our DFT code, 10 runs (95 atoms): 592 to 3,458 s each on 4 vCPUs (AMD EPYC).", "tighter r²SCAN+rVV10 relaxations of the phases in our DFT code, 5 runs (95 atoms): 68 to 269 s each on 8 vCPUs (AMD EPYC, Intel Xeon).", "one phase's r²SCAN+rVV10 relaxations in our DFT code as a clamped film, with starts and steps from PET-MAD, 5 runs (95 atoms): 114 to 1,027 s each on 8 vCPUs (AMD EPYC, Intel Xeon).", "r²SCAN+rVV10 single points in our DFT code, with a search for lower electronic states and Bader charges (95 atoms): 3,034 s on 8 vCPUs (Intel Xeon).", "the phases, bands and saddle relaxed again in r²SCAN, in our DFT code, with steps from PET-MAD (95 atoms): 2,836 s on 8 vCPUs (Intel Xeon).", "tighter r²SCAN relaxations of the phases in our DFT code (95 atoms): 218 s on 8 vCPUs (AMD EPYC).", "r²SCAN single points in our DFT code, with a search for lower electronic states (95 atoms): 492 s on 8 vCPUs (AMD EPYC).", "the phases, bands and saddle relaxed again in PBEsol, in our DFT code, with steps from PET-MAD (95 atoms): 4,238 s on 8 vCPUs (Intel Xeon).", "tighter PBEsol relaxations of the phases in our DFT code (95 atoms): 187 s on 8 vCPUs (Intel Xeon).", "PBEsol single points in our DFT code, with a search for lower electronic states (95 atoms): 300 s on 8 vCPUs (Intel Xeon).", "the phases, bands and saddle relaxed again in LDA, in our DFT code, with steps from PET-MAD (95 atoms): 1,929 s on 8 vCPUs (Intel Xeon).", "tighter LDA relaxations of the phases in our DFT code (95 atoms): 153 s on 8 vCPUs (Intel Xeon).", "LDA single points in our DFT code, with a search for lower electronic states (95 atoms): 200 s on 8 vCPUs (AMD EPYC).", "HSE06 single points in our DFT code, with a search for lower electronic states, 3 runs (95 atoms): 17 to 115 s each on one H100."]}